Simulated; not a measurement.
{"formula": "ScPd3Sn", "space_group": "Cmcm", "property": "electric field gradients and quadrupole couplings", "method": {"name": "r²SCAN", "program": "our DFT code", "known_error": "In our tests on 74 crystals, 83 quadrupole couplings of various elements lay typically 10% from the measured ones, and within 25% four times in five, though small ones can be far off."}, "notes": ["The gradients are for atoms at rest. Vzz is the tensor's principal value of largest size. A coupling is the size of eQVzz/h, for the isotope's tabulated quadrupole moment Q (Stone, IAEA, INDC(NDS)-0833, 2021). A site's number counts its element's sites in the structure's order.", "Spin–orbit coupling is left out, which can move the gradients at and beside Sn. In our tests it moved some heavy elements' by next to nothing, and Bi's in Bi₂Se₃ by over half."], "caution": "Some of these results are doubtful; see the notes after them.", "values": {"sites": {"Sc": {"Vzz_1e21_V_per_m2": -0.14, "asymmetry": 0.36, "Vzz_axis": "along a", "isotope": "45Sc", "quadrupole_coupling_size_MHz": 0.723, "highest_NQR_line_MHz": 0.153}, "Pd1": {"Vzz_1e21_V_per_m2": 4.92, "asymmetry": 0.39, "isotope": "105Pd", "quadrupole_coupling_size_MHz": 78.4, "highest_NQR_line_MHz": 22.9}, "Pd2": {"Vzz_1e21_V_per_m2": -4.99, "asymmetry": 0.07, "isotope": "105Pd", "quadrupole_coupling_size_MHz": 79.6, "highest_NQR_line_MHz": 23.9}, "Pd3": {"Vzz_1e21_V_per_m2": 4.75, "asymmetry": 0.36, "isotope": "105Pd", "quadrupole_coupling_size_MHz": 75.9, "highest_NQR_line_MHz": 22.2}, "Sn": {"Vzz_1e21_V_per_m2": 2.31, "asymmetry": 0.59}}}, "structure": {"cell": {"a": 4.768, "b": 14.917, "c": 4.755}, "sites": [["Sc", "4c", 0, 0.1438, 0.25], ["Pd", "4c", 0, 0.5529, 0.25], ["Pd", "4c", 0, 0.7481, 0.25], ["Pd", "4c", 0, 0.9463, 0.25], ["Sn", "4c", 0, 0.3583, 0.25]], "relaxed_in": "r²SCAN", "starting_structure": "a calculated one from the Alexandria database"}, "ground_state": {"method": "r²SCAN", "program": "our DFT code", "energy_above_hull_meV_per_atom": 4, "magnetic_order": "none"}, "notes_on_the_results": {"notes": ["The gradient at Pd1, Pd2 and Pd3 is what is left of large parts that cancel. In our repeats of gradients over 0.3 × 10²¹ V/m² that passed our other checks, our DFT code's and VASP's sizes differed by over a quarter at 3 of 36 sites of Pd and 12 of 55 of Pt.", "At Pd1, Pd2, Pd3 and Sn, a coarser mesh of k-points may change the gradient by up to a quarter, or by 0.04 × 10²¹ V/m² where it is small."]}, "run_times": {"this_property": ["Our DFT code, r²SCAN single point with electric field gradients, 2 runs (10 atoms): 18 s (1,200 k-points) and 28 s (2,304 k-points) on 16 vCPUs (AMD EPYC)."]}}